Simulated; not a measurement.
{"series": "Core levels of the products of the adsorption of the compounds SiX4 on amorphous HfO₂ with 6.7 OH per nm²", "what_changes": "the ligands", "about": "These values are gathered from the members' own records, and the series may have further members that aren't given here. A pair of members is compared in the methods that have both. The methods disagree on it if two put it in opposite orders, each by more than any stated margin, and it's otherwise too close to tell if one is within that margin. Signs are counted likewise. A percentage is null where the mean size is within the margin. Agreement between methods doesn't show that they're right.", "quantities": [{"quantity": "Si 2p3/2 binding energy from the clean face's vacuum level, in eV", "methods_and_checks": ["Plane-wave PAW DFT in VASP 6.6.1, as the difference of total energies with and without a core hole, corrected on a surface for the hole's periodic images. Each functional takes the same structure, which r²SCAN+rVV10 in our DFT code relaxed, mostly from a learned potential's proposal. Each element's binding energies are tied to one measured line, so the functionals' agreement on their size shows little, and it's their changes between members that test them. The runs have a frozen core, and on our test molecules r²SCAN's 2p shifts of Al, Si, P and S were on average 6 to 7% larger than all-electron PySCF's, by up to 0.6 eV, and some metals' were off by as large a share or more. A small shift whose initial- and final-state parts nearly cancel can be off by a larger one. A member with unlike atoms of an element gives the sort that its note names. Unless the quantity names an element, that atom can be of another element from one member to the next, as the one that binds comes first. Outside metals each face has its own zero, its vacuum level, so a change of binding energy between faces includes that of their potentials, and spectra wouldn't show it as it stands. Members can differ in their site and coverage, and their own records have the known errors."], "members": [{"member": "SiCl4", "note": "2p3/2 of Si in Cl3Si, bonded to 3 Cl, and to O of the surface; its sort is unchecked against measurements", "r²SCAN": 108.03, "HSE06": 108.12, "PBEsol": 107.77}, {"member": "SiBr4", "note": "2p3/2 of Si in Br3Si, bonded to 3 Br, and to O of the surface; its sort is unchecked against measurements", "r²SCAN": 107.2, "HSE06": 107.31, "PBEsol": 107.03}, {"member": "SiI4", "note": "2p3/2 of Si in I3Si, bonded to 3 I, and to O of the surface; its sort is unchecked against measurements", "r²SCAN": 106.87, "HSE06": 107.02, "PBEsol": 106.7}], "agreement": {"margin": 0.1, "all methods": {"on_each_member's_sign": {"agree": 3, "disagree": 0}, "on_each_pair's_order": {"agree": 3, "disagree": 0}}, "HSE06 against r²SCAN": {"on_each_member's_sign": {"agree": 3, "disagree": 0}, "on_each_pair's_order": {"agree": 3, "disagree": 0}, "mean_difference": 0.117, "mean_absolute_difference_as_percent_of_the_mean_size": 0.1, "mean_absolute_difference_in_changes_between_members_as_percent_of_their_mean_size": 5.2}, "PBEsol against r²SCAN": {"on_each_member's_sign": {"agree": 3, "disagree": 0}, "on_each_pair's_order": {"agree": 3, "disagree": 0}, "mean_difference": -0.2, "mean_absolute_difference_as_percent_of_the_mean_size": 0.2, "mean_absolute_difference_in_changes_between_members_as_percent_of_their_mean_size": 7.8}}}, {"quantity": "shift of the named atom's line from the free molecule's, in eV", "methods_and_checks": ["Plane-wave PAW DFT in VASP 6.6.1, as the difference of total energies with and without a core hole, corrected on a surface for the hole's periodic images. Each functional takes the same structure, which r²SCAN+rVV10 in our DFT code relaxed, mostly from a learned potential's proposal. Each element's binding energies are tied to one measured line, so the functionals' agreement on their size shows little, and it's their changes between members that test them. The runs have a frozen core, and on our test molecules r²SCAN's 2p shifts of Al, Si, P and S were on average 6 to 7% larger than all-electron PySCF's, by up to 0.6 eV, and some metals' were off by as large a share or more. A small shift whose initial- and final-state parts nearly cancel can be off by a larger one. A member with unlike atoms of an element gives the sort that its note names. Unless the quantity names an element, that atom can be of another element from one member to the next, as the one that binds comes first. Outside metals each face has its own zero, its vacuum level, so a change of binding energy between faces includes that of their potentials, and spectra wouldn't show it as it stands. Members can differ in their site and coverage, and their own records have the known errors."], "members": [{"member": "SiCl4", "note": "2p3/2 of Si in Cl3Si, bonded to 3 Cl, and to O of the surface; counted from free SiCl4's Si bonded to 4 Cl; its sort is unchecked against measurements", "r²SCAN": -2.17, "HSE06": -2.16, "PBEsol": -2.22}, {"member": "SiBr4", "note": "2p3/2 of Si in Br3Si, bonded to 3 Br, and to O of the surface; counted from free SiBr4's Si bonded to 4 Br; its sort is unchecked against measurements", "r²SCAN": -2.45, "HSE06": -2.43, "PBEsol": -2.45}, {"member": "SiI4", "note": "2p3/2 of Si in I3Si, bonded to 3 I, and to O of the surface; counted from free SiI4's Si bonded to 4 I; its sort is unchecked against measurements", "r²SCAN": -1.93, "HSE06": -1.88, "PBEsol": -2.02}], "agreement": {"margin": 0.1, "all methods": {"on_each_member's_sign": {"agree": 3, "disagree": 0}, "on_each_pair's_order": {"agree": 3, "disagree": 0}}, "HSE06 against r²SCAN": {"on_each_member's_sign": {"agree": 3, "disagree": 0}, "on_each_pair's_order": {"agree": 3, "disagree": 0}, "mean_difference": 0.0267, "mean_absolute_difference_as_percent_of_the_mean_size": 1.2, "mean_absolute_difference_in_changes_between_members_as_percent_of_their_mean_size": 7.7}, "PBEsol against r²SCAN": {"on_each_member's_sign": {"agree": 3, "disagree": 0}, "on_each_pair's_order": {"agree": 3, "disagree": 0}, "mean_difference": -0.0467, "mean_absolute_difference_as_percent_of_the_mean_size": 2.1, "mean_absolute_difference_in_changes_between_members_as_percent_of_their_mean_size": 17.3}}}, {"quantity": "shift from the substrate's own line, of a surface atom that the species has changed, in eV", "methods_and_checks": ["Plane-wave PAW DFT in VASP 6.6.1, as the difference of total energies with and without a core hole, corrected on a surface for the hole's periodic images. Each functional takes the same structure, which r²SCAN+rVV10 in our DFT code relaxed, mostly from a learned potential's proposal. Each element's binding energies are tied to one measured line, so the functionals' agreement on their size shows little, and it's their changes between members that test them. The runs have a frozen core, and on our test molecules r²SCAN's 2p shifts of Al, Si, P and S were on average 6 to 7% larger than all-electron PySCF's, by up to 0.6 eV, and some metals' were off by as large a share or more. A small shift whose initial- and final-state parts nearly cancel can be off by a larger one. A member with unlike atoms of an element gives the sort that its note names. Unless the quantity names an element, that atom can be of another element from one member to the next, as the one that binds comes first. Outside metals each face has its own zero, its vacuum level, so a change of binding energy between faces includes that of their potentials, and spectra wouldn't show it as it stands. Members can differ in their site and coverage, and their own records have the known errors."], "members": [{"member": "SiCl4", "note": "4f7/2 of surface Hf bonded to 6 O, and to Cl of the species; its sort is unchecked against measurements", "r²SCAN": 0.33, "HSE06": 0.35, "PBEsol": 0.3}, {"member": "SiBr4", "note": "4f7/2 of surface Hf bonded to 6 O, and to Br of the species; its sort is unchecked against measurements", "r²SCAN": 0.54, "HSE06": 0.58, "PBEsol": 0.49}, {"member": "SiI4", "note": "4f7/2 of surface Hf bonded to 6 O, and to I of the species; its sort is unchecked against measurements", "r²SCAN": 0.31, "HSE06": 0.34, "PBEsol": 0.28}], "agreement": {"margin": 0.1, "all methods": {"on_each_member's_sign": {"agree": 3, "disagree": 0}, "on_each_pair's_order": {"agree": 2, "disagree": 0, "too_close_to_tell": 1}}, "HSE06 against r²SCAN": {"on_each_member's_sign": {"agree": 3, "disagree": 0}, "on_each_pair's_order": {"agree": 2, "disagree": 0, "too_close_to_tell": 1}, "mean_difference": 0.03, "mean_absolute_difference_as_percent_of_the_mean_size": 7.6, "mean_absolute_difference_in_changes_between_members_as_percent_of_their_mean_size": 8.7}, "PBEsol against r²SCAN": {"on_each_member's_sign": {"agree": 3, "disagree": 0}, "on_each_pair's_order": {"agree": 2, "disagree": 0, "too_close_to_tell": 1}, "mean_difference": -0.0367, "mean_absolute_difference_as_percent_of_the_mean_size": 9.3, "mean_absolute_difference_in_changes_between_members_as_percent_of_their_mean_size": 8.7}}}]}